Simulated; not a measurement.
{"step": "Ni(C2H5)Cl* → Ni(C2H4)Cl* + H*", "face": "NiAl(100)", "about": "Part of a network of reactions for the thermal atomic layer deposition of NiAl on itself. The slab was cut from the crystal at rev-vdW-DF2's lattice (a = 2.881 Å), and is 8.6 Å thick, with its lowest 57% of atoms held and Al outermost. In rev-vdW-DF2 its surface energy is 26% above that of the lowest face that was tried, (110), at chemical potentials midway between those of the film's equilibria with its two neighbouring solids. In rev-vdW-DF2's tests of this slab with Cl, CO and an adatom, a finer k-mesh than the energies' moved an energy of adsorption by up to 0.02 eV (1.4%), a wider cell (where the site was the same) by 0.007 eV (0.4%), and more held layers by 0.03 eV (1.9%), where the percentages are of those energies' mean size.", "method": "Plane-wave PAW DFT in our DFT code. rev-vdW-DF2 made the structures and vibrations, from starts that learned potentials proposed, and r²SCAN+rVV10, optB88-vdW and RPBE are single points on those structures. optB88-vdW is close kin to rev-vdW-DF2, so their agreement shows little, and RPBE has no dispersion, so it binds large fragments too weakly. A star marks what is adsorbed. Each fragment is alone in its cell on a clean face, where a film that grows is crowded and rough. Energies are electronic, with no zero-point energy unless they say so. The slab is Al48Ni36, with its lowest 48 atoms held, in a cell of 1.00 nm² by 25 Å, with a dipole correction. Its k-mesh is 2×2 shifted for structures and 3×3 shifted for energies, which are extrapolated from a Gaussian smearing of 0.2 eV. Each energy had a search for lower electronic states. rev-vdW-DF2's also tested for a magnet, and the other methods have spin only where it found one. Wavenumbers are with the slab held still, so by the reduced mass the stretch of a bond to one of its atoms is too low, by up to about half where that atom is much the lighter. Reactants and products are each at their lowest found, and apart, from runs that aren't among those timed here. Atoms count as bonded within 1.22 times the sum of their covalent radii plus 0.1 Å, and hollows of different stacking aren't told apart.", "search": "The learned potential PET-MAD began 18 scans and 40 guesses with the bonds half made, and refined the lowest, which it also tried at 24 other places. Another learned potential climbed from 32 copies of the lowest tops. DFT tried 1 of the lowest paths, and a lower one may exist. Moves between sites and conformers are taken to be faster than the step. One calculator jumped between all these structures, which is the likely cause of any warning on its trajectory's energy.", "known_errors": ["Against 15 barriers of small molecules on Ru, Rh, Ir and NiAl, derived from measurements (three are those of functionals that match molecular beams, one of them RPBE), the mean absolute error was 0.41 eV (46% of the mean size) in rev-vdW-DF2, 0.50 (55%) in r²SCAN+rVV10, 0.35 (39%) in optB88-vdW and 0.16 (18%) in RPBE. On average rev-vdW-DF2 put the 7 from the gas 0.56 eV (77%) too low, the 5 splittings on the surface 0.29 eV (31%) too low and the 3 recombinations 0.28 eV (22%) too high. In rev-vdW-DF2, 29 differences between them of over 0.2 eV (0.87 on average) were 58% off, and 86% had the right sign. So rev-vdW-DF2 missed our pass mark (0.2 eV and 25%, with differences under 50% off and 85% right in sign). RPBE met it. Trends between faces are barely tested. No measured case had a halogen, a precursor or a large ligand, or was on Mo or a silicide.", "In all 26 whole reactions that were checked against tabulated enthalpies (of metal halides, carbonyls and RuO₄), all four methods put the way from the gaseous precursor to the film too far uphill, by a mean 1.6 to 1.9 eV a molecule (47% to 57% of the mean size). Their spread doesn't show this error, and how it's shared among the steps is unknown.", "A random 162 steps were searched again on PET-MAD alone, about three times as hard and from another seed. In rev-vdW-DF2 its top was over 0.1 eV lower (about 14% of a typical barrier) in 24, and that much higher in 11. Only 10 of the lower ones were converged saddles that lead to the products, and those were at most 0.5 eV lower.", "As a test of the program alone, VASP made r²SCAN+rVV10 single points on the same structures for 1099 steps of smaller fragments without spin. Its barriers differed from our DFT code's by a mean 0.004 eV (0.6% of their mean size), and by at most 0.03."], "outcome": "The top is a saddle that was converged on DFT's forces, with a negative curvature along its mode. DFT relaxations from its two sides gave the structures before and after it. Those could stop at 0.05 eV/Å, so either may be a shelf and no true minimum.", "top_above_the_reactants_eV": {"rev-vdW-DF2": 0.33, "r²SCAN+rVV10": 0.23, "optB88-vdW": 0.42, "RPBE": 0.41, "range": "0.19 eV, 55% of their mean size (0.19 eV without RPBE)"}, "reaction_energy_eV": {"rev-vdW-DF2": -0.3, "r²SCAN+rVV10": -0.3, "optB88-vdW": -0.37, "RPBE": -0.19, "range": "0.18 eV, 62% of their mean size (0.07 eV without RPBE)", "signs": "agree"}, "rates": {"about": "By transition-state theory, at kT/h over the highest in free energy of the top and the two sides, with no tunnelling, diffusion or count of equivalent paths. Where two fragments meet, a constant is per site, and is to be multiplied by both coverages. The adsorbate's atoms vibrate harmonically on a rigid slab, with imaginary modes and those under 50 cm⁻¹ raised to that, which understates the entropy of what is loosely bound.", "°C": [200, 300, 400], "forward": {"rev-vdW-DF2_zero_point_change_to_the_top_eV": -0.09, "rev-vdW-DF2_prefactor_over_the_top_at_300_°C_per_s": "5.6e+12", "log10_rate_constant_per_s": {"rev-vdW-DF2": [10.2, 10.6, 11.0], "r²SCAN+rVV10": [11.2, 11.5, 11.7], "optB88-vdW": [9.3, 9.9, 10.4], "RPBE": [9.3, 9.9, 10.4], "range": [1.9, 1.6, 1.3], "range_without_RPBE": [1.9, 1.6, 1.3]}}, "backward": {"rev-vdW-DF2_zero_point_change_to_the_top_eV": 0.06, "rev-vdW-DF2_prefactor_over_the_top_at_300_°C_per_s": "1.1e+13", "log10_rate_constant_per_s": {"rev-vdW-DF2": [5.6, 6.9, 7.8], "r²SCAN+rVV10": [6.7, 7.8, 8.6], "optB88-vdW": [4.0, 5.6, 6.7], "RPBE": [5.9, 7.2, 8.1], "range": [2.7, 2.2, 1.9], "range_without_RPBE": [2.7, 2.2, 1.9]}}}, "in_rev-vdW-DF2": {"apart": {"Ni(C2H5)Cl*": "Ni to 4 Al and 1 Ni; C to 1 Al; Cl to 1 Al", "Ni(C2H4)Cl*": "Ni to 4 Al and 1 Ni; C to 1 Al (×2); Cl to 1 Al", "H*": "H to 1 Al"}, "along_the_path": {"before": {"eV_against_the_top_on_the_structures_mesh": -0.28, "parting_C5–H6_Å": 1.17, "bonded": "Ni to 4 Al and 1 Ni; C to 1 Al; Cl to 1 Al"}, "top": {"eV_against_the_top_on_the_structures_mesh": 0.0, "parting_C5–H6_Å": 1.62, "bonded": "Ni to 4 Al and 1 Ni; C to 1 Al; Cl to 1 Al"}, "after": {"eV_against_the_top_on_the_structures_mesh": -0.48, "parting_C5–H6_Å": 2.54, "bonded": "Ni to 4 Al and 1 Ni; H to 1 Al; Cl to 1 Al"}}, "at_the_top": {"bonds_to_the_slab_Å": {"Ni1–Al(s)": [2.37, 2.38, 2.4, 2.56], "Ni1–Ni(s)": [2.64], "C2–Al(s)": [2.36], "Cl9–Al(s)": [2.24]}, "own_bonds_Å": {"Ni1–C2": 2.06, "C2–H3": 1.1, "C2–H4": 1.1, "Ni1–C5": 1.99, "C2–C5": 1.48, "Ni1–H6": 1.51, "C5–H7": 1.09, "C5–H8": 1.09, "Ni1–Cl9": 2.58}, "bader_charge_e": -2.21, "bader_charges_e": {"Ni1": -0.95, "C2": -0.42, "H3": 0.01, "H4": 0.04, "C5": -0.1, "H6": -0.08, "H7": 0.03, "H8": 0.05, "Cl9": -0.79}, "work_function_eV": {"clean": 4.22, "with_it": 4.05}, "d_band_centre_of_the_bonded_atoms_when_clean_eV": -1.98, "largest_move_of_a_slab_atom_Å": 0.13, "wavenumbers_cm-1": "816i 66 81 90 156 159 176 192 200 259 422 471 549 728 864 950 988 1059 1100 1203 1384 1422 1903 2942 3014 3046 3088", "structure_Å": "Ni1 0.00 0.00 1.31; C2 -0.08 1.74 2.40; H3 0.56 2.63 2.24; H4 -1.07 1.99 2.79; C5 0.61 0.64 3.09; H6 0.84 -0.76 2.32; H7 1.68 0.77 3.28; H8 0.08 0.18 3.93; Cl9 -2.31 -0.64 2.28; Ni(s) -0.18 -0.03 -1.32; Al(s) 1.90 0.34 -0.07; Al(s) -2.18 -0.45 0.05; Al(s) 0.31 -2.02 0.04; Al(s) -0.52 1.98 0.10"}}, "run_times": ["a search for a fragment's poses with the learned potential PET-MAD (93 atoms): 633 s on 16 vCPUs (Intel Xeon).", "a search for a step's saddles with the learned potential PET-MAD (93 atoms): 941 s on 16 vCPUs (AMD EPYC).", "rev-vdW-DF2 search for a saddle and its ends in our DFT code, with the learned potential PET-MAD choosing the steps (93 atoms): 371 s on 16 vCPUs (Intel Xeon).", "rev-vdW-DF2 relaxation of a slab in our DFT code (84 atoms): 53 s on 16 vCPUs (Intel Xeon).", "rev-vdW-DF2 single point on a slab in our DFT code, with a search for lower electronic states, 3 runs (84 to 93 atoms): 25 to 516 s each on 16 vCPUs (AMD EPYC, Intel Xeon).", "r²SCAN+rVV10 single point on a slab in our DFT code, with a search for lower electronic states, 2 runs (84 to 93 atoms): 161 to 214 s each on 16 vCPUs (AMD EPYC, Intel Xeon).", "optB88-vdW single point on a slab in our DFT code, with a search for lower electronic states, 2 runs (84 to 93 atoms): 37 to 47 s each on 16 vCPUs (AMD EPYC).", "RPBE single point on a slab in our DFT code, with a search for lower electronic states, 2 runs (84 to 93 atoms): 46 to 58 s each on 16 vCPUs (Intel Xeon).", "searches for saddles and their ends with a learned potential, and not DFT (93 atoms): 19 s on one shared H100.", "rev-vdW-DF2 force constants of an adsorbate by finite differences in our DFT code, 2 runs (93 atoms): 351 to 794 s each on 16 vCPUs (AMD EPYC)."]}